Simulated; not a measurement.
{"formula": "La3AgSiSe7", "space_group": "P6_3", "property": "point defect", "of": {"defect": "La vacancy"}, "method": {"name": "HSE06 supercell at one k-point, with the atoms held where r²SCAN left them after a search in PBEsol, and corrected for its size", "program": "VASP 6.6.1, with our DFT code for the band gap and the permittivities, and pydefect 0.10.1 for the correction", "known_error": "This sort of defect wasn't checked systematically, but donors' levels deeper than 0.1 eV were 0.3 eV from measured ones on average, and anion vacancies' 0.5 eV; it binds localised holes less deeply than our study in r²SCAN, by up to 2 eV in the widest gaps."}, "notes": ["Charges from +1 to −3 were calculated, in a supercell of 48 atoms whose images lie 10.9 Å apart. There, at one mean-value k-point, away from Γ, VASP relaxed 49 defect structures with PBEsol, and then, with r²SCAN, the best at each charge that the defect held. A relaxation stops, often at its first step in the second functional, once it is predicted to gain under 4 meV more in the first or 8 meV in the second, and that gain is counted. One that runs out of steps may have up to 50 meV left. The size correction (after Kumagai and Oba) uses a static permittivity of 15.5 to 16.1 by axis.", "At a charge of −1 or above, the vacancy's holes can bond the anions around it in many ways. So further starting structures brought those anions together, or moved one towards the empty site. The most promising new structures, if any, were also relaxed in r²SCAN, and count where it finds them clearly lower. A still lower one isn't ruled out. Much of the conduction-band bottom lies on La, whose 4f levels r²SCAN misplaces, so the defect's levels are less sure than usual.", "Only the nearest neighbours are listed, so longer bonds may be left out.", "The remaining notes are on the crystal's structure and ground state.", "r²SCAN puts Cu's and Ag's filled d levels too high, so such a compound's gap is typically 0.6 to 1.1 eV too narrow, and can close."], "caution": "Some of these results are doubtful; see the notes after them.", "values": {"host_band_gap_eV": 2.36, "stable_charges": null, "transition_levels": [{"charges": "+1/-1", "above_valence_band_eV": null, "below_conduction_band_eV": null}, {"charges": "-1/-3", "above_valence_band_eV": 0.83, "below_conduction_band_eV": 1.53}]}, "structure": {"cell": {"a": 10.9, "c": 6.103}, "sites": [["Ag", "2a", 0, 0, 0], ["La", "6c", 0.1247, 0.3578, 0.4606], ["Si", "2b", "1/3", "2/3", 0.8696], ["Se", "2b", "1/3", "2/3", 0.2381], ["Se", "6c", 0.0916, 0.266, 0.9745], ["Se", "6c", 0.1125, 0.5884, 0.7249]], "relaxed_in": "r²SCAN", "starting_structure": "a measured one from the Crystallography Open Database"}, "ground_state": {"method": "r²SCAN", "program": "our DFT code", "energy_above_hull_meV_per_atom": 0, "magnetic_order": "none"}, "notes_on_the_results": {"notes": ["VASP then ran HSE06 on five of the defect's structures and on the perfect cell, with the atoms held. Those are the states that were stable in r²SCAN or might become so, and the hybrid hasn't tested any other charge. The valence-band top is the perfect cell's highest level, moved by r²SCAN's step from its k-point to the true top, and the gap of 2.4 eV is HSE06's by our DFT code.", "As the Fermi level rises through the gap, the defect's charge seems to go from +1 to −1, then −3. (+1/−1) isn't settled: at a charge of 0, its hole might trap itself in so polar a crystal, and no distortion that would trap it was calculated. Whatever that state's energy, the charges +1 and −1 cross 0.77 eV above the valence-band top and 1.59 eV below the conduction-band bottom, so the acceptor level is at least that deep. The charge of +1 may not be stable at all, since the state at a charge of 0 may lie lower. (−1/−3) lies 0.83 eV above the valence-band top and 1.53 eV below the conduction-band bottom. It takes more than one electron at once, but there the charge −2 lies 0.06 eV higher, so near that a negative U isn't shown.", "Counting from the valence-band top, the study from r²SCAN's energies, in the same gap, has (+1/−2) unsettled at 0.65 eV; (−2/−3) at 0.93 eV. That study's energy at a charge of −2 isn't plain r²SCAN's, whose self-interaction tends to spread a carrier. The trapped hole's energy is taken from its orbital, as calculated in the same structure without that carrier.", "At a charge of −3, its 8 nearest Se (at first 3.05 to 3.27 Å away) move by up to 0.2 Å outwards and 0.1 Å inwards, and its nearest Ag (at first 3.44 Å away) moves about 0.15 Å inwards. At a charge of −1, one Se atom nearby moves 1.1 Å towards the site, and then has 1 Si at 2.38 Å, 1 Se at 2.43 Å and 1 La at 3.20 Å. At a charge of +1, one Se atom nearby moves 1.9 Å towards the site, and then has 2 Se at 2.42 Å.", "With self-interaction taken out, the study in r²SCAN traps a hole 0.93 eV from the valence-band top, at a charge of −2. Methods can differ by half an eV or more on such a carrier, even on one structure.", "The remaining notes are on the crystal's structure and ground state.", "Its volume ends 8% larger than in the measured structure from which it began, which is beyond the usual error."]}, "run_times": {"this_property": ["Our DFT code, r²SCAN single point (24 atoms, 36 k-points): 45 s on 4 vCPUs (Intel Xeon).", "Our DFT code, HSE06 single point with band energies (24 atoms, 36 k-points, bands at 2 k-points): 6.8 min on 32 vCPUs (Intel Xeon).", "Our DFT code, r²SCAN single point with band energies (24 atoms, 45 k-points, bands at 4 k-points): 52 s on 4 vCPUs (Intel Xeon).", "Our DFT code, r²SCAN DFPT Γ-point phonons, permittivity and Born charges with their ground state (24 atoms, 45 k-points, further k-points of its own for the field's response): 3.1 min on 16 vCPUs (AMD EPYC).", "pydefect, finite-size charge corrections, 67 runs: 1 to 4 s each on 4 vCPUs (AMD EPYC), summing to 2.9 min.", "Its runs, timed or not, include those on the perfect crystal, and the semilocal search for the defect's structures."]}}